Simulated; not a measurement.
{"formula": "Mg2HgCdS4", "space_group": "I-42m", "property": "point defect", "of": {"defect": "Hg vacancy"}, "method": {"name": "r²SCAN supercell at one k-point, searched from several starting structures in PBEsol, corrected for its size, and set against HSE06's band edges", "program": "VASP 6.6.1, with our DFT code for the band edges and the permittivity, and pydefect 0.10.1 for the correction", "known_error": "This sort of defect wasn't checked systematically, but donors' levels deeper than 0.1 eV were 0.4 eV from measured ones on average, and anion vacancies' 0.6 eV, and localised holes were up to 0.8 eV too deep; formation energies were 0.5 eV off for Schottky and Frenkel pairs, nearly all in halides, and a like calculation of neutral oxygen vacancies was 0.8 eV off."}, "notes": ["Charges from +4 to −2 were calculated, in a supercell of 48 atoms whose images lie 10.8 Å apart. There, at one mean-value k-point, away from Γ, VASP relaxed 38 defect structures with PBEsol, and then, with r²SCAN, the best at each charge that the defect held. A relaxation stops, often at its first step in the second functional, once it is predicted to gain under 4 meV more in the first or 8 meV in the second, and that gain is counted. One that runs out of steps may have up to 50 meV left. The size correction (after Kumagai and Oba) uses a static permittivity of 8.8 to 9.6 by axis.", "The remaining notes are on the crystal's structure and ground state.", "The gap in r²SCAN is typically 20 to 30% too narrow, by our tests."], "caution": "Some of these results are doubtful; see the notes after them.", "values": {"host_band_gap_eV": 2.58, "stable_charges": [4, 2, -1, -2], "further_charges_may_be_stable": true, "transition_levels": [{"charges": "+4/+2", "above_valence_band_eV": 0.08, "below_conduction_band_eV": 2.5}, {"charges": "+2/-1", "above_valence_band_eV": null, "below_conduction_band_eV": null}, {"charges": "-1/-2", "above_valence_band_eV": 1.53, "below_conduction_band_eV": 1.05, "kind": "hole localised at the defect"}], "formation_energy_with_fermi_level_at_valence_band_top_eV": {"+4": 1.12, "+3": 1.4, "+2": 1.28, "+1": 2.62, "0": 2.91, "-1": 3.55, "-2": 5.08}, "formation_energy_with_fermi_level_in_mid_gap_eV": 2.25, "growth_for_these_energies": {"favours_the_defect": "most", "chemical_potentials_from_elements_at_0_K_eV": {"Hg": -0.48}, "in_equilibrium_with": ["the phases into which the crystal would decompose, in its place", "elemental S", "solid HgS from the Materials Project"]}, "opposite_growth": {"chemical_potentials_from_elements_at_0_K_eV": {"Hg": 0.0}, "in_equilibrium_with": ["the phases into which the crystal would decompose, in its place", "elemental Hg"], "adds_to_formation_energy_eV": 0.48}, "unpaired_electrons": {"+4": 0, "+2": 0, "-1": 1, "-2": 0}, "capture_of_a_carrier": {"charge_before": -1, "captures": "electron", "zero_phonon_line_eV": 1.05, "relaxation_energy_eV": 0.6, "mean_phonon_energy_meV": 29, "huang_rhys_factor": 20.6, "classical_barrier_to_nonradiative_capture_eV": 0.09, "emission_peak_if_radiative_eV": 0.45, "emission_width_at_300_K_eV": 0.43}}, "structure": {"cell": {"a": 5.799, "c": 11.475}, "sites": [["Mg", "4d", 0, 0.5, 0.25], ["Hg", "2a", 0, 0, 0], ["Cd", "2b", 0, 0, 0.5], ["S", "8i", 0.2479, 0.2479, 0.3673]], "relaxed_in": "r²SCAN", "starting_structure": "a calculated one from the Alexandria database"}, "ground_state": {"method": "r²SCAN", "program": "our DFT code", "energy_above_hull_meV_per_atom": 27, "magnetic_order": "none"}, "notes_on_the_results": {"notes": ["Aligned by the mean electrostatic potential, HSE06's valence-band top lies 0.40 eV below r²SCAN's, and its conduction-band bottom 0.16 eV above r²SCAN's, whose gap is 2.02 eV with the supercell's settings. These values leave out spin–orbit coupling, which hardly changes the ground state's gap. Unless it is said below, a deep level stays put while those edges move, so its depth changes by that edge's shift.", "The level (+4/+2) takes more than one electron at once (negative U), and there the charge +3 lies 0.20 eV higher. The level (+2/−1) isn't settled, since if the localised hole comes out too deep, it comes out too near the valence band. The crossing (+2/−2) doesn't depend on that, and lies 0.95 eV above the valence-band top. At the level (−1/−2) the hole is localised on a single S (one with 1 Cd and 2 Mg neighbours). Its energy is taken from the orbital that it empties, in the distorted cell with that orbital filled, since r²SCAN would spread it out, and moves with the valence-band top from r²SCAN to HSE06.", "At a charge of −2, its 4 nearest S (at first 2.57 Å away) move about 0.1 Å inwards. At a charge of +2, one S atom nearby moves 2.5 Å, into the empty site, and then has 2 S at 2.10 Å. At a charge of +4, one S atom nearby moves 2.3 Å, into the empty site, and then has 2 S at 1.99 to 2.11 Å, while one other S atom moves 2.1 Å towards the site, and 4 atoms have between them formed 3 S–S bonds of 1.99 to 2.11 Å. At a charge of −1 the defect has the localised hole. 78% of its orbital is on one S. The S's 2 bonds to Mg, of 2.38 Å, lengthen by 0.12 Å, and its bond to Cd, of 2.47 Å, lengthens by 0.11 Å. The S moves 0.31 Å relative to those neighbours.", "At a charge of 0 it or the atoms near it can rearrange, but the best such structure that was found misses being stable by 0.11 eV where it comes nearest: one S atom nearby moves 1.0 Å towards the site, and then has 1 S at 2.12 Å and 2 Mg at 2.48 to 2.52 Å, while one other S atom moves 1.0 Å.", "These energies put the crystal 27 meV per atom above its competing phases of other formulas, which is within the functional's error, so it is taken as level with them, which narrows the chemical potentials' range or fixes them.", "At a charge of −1 the defect can capture an electron from the conduction-band bottom, which frees 1.05 eV. The atoms then move, by 4.0 amu^½ Å in mass-weighted distance, and give 0.60 eV to phonons, so the emission peaks at 0.45 eV. Of that relaxation, 0.19 eV is the correction for the cell's size, mostly for the ions' polarisation beyond it. The motion and its forces are only those within the cell. By the forces that set off that motion, the phonons' mean energy is 29 meV, and so the Huang–Rhys factor is 21. That makes the band 0.31 eV wide at half its height in the cold, and 0.43 eV at 300 K. The two states' parabolas cross 0.09 eV up, which is the classical barrier to capture without light. Any error in HSE06's gap passes into these energies. Stiff modes rule the phonons' mean energy, so the Huang–Rhys factor is a lower bound. In our tests in GaN, this method's emission peaks were 0.15 to 0.9 eV too low.", "At a charge of 0 at least one starting structure didn't settle, or rearranged the whole cell, and is left out. At a charge of 0 or above, the vacancy's holes can bond the anions around it in many ways. So further starting structures brought those anions together, or moved one towards the empty site. The most promising new structures, if any, were also relaxed in r²SCAN, and count where it finds them clearly lower. A still lower one isn't ruled out. That near the valence-band top, and at so high a charge, (+4/+2) may not lie in the gap at all, given the error of the correction for the cell's size.", "With the Fermi level at the valence-band top, Cd on Hg's site and a distant vacancy of Cd together cost 0.7 eV less, so there this vacancy may turn into such a pair.", "These numbers aren't settled, and are only for information. Counted from the valence-band top, the runs put the level (+2/−1) at 0.75 eV.", "With the Fermi level less than 0.04 eV below the conduction-band bottom its energy is below zero, so it would form until it had pushed the Fermi level back.", "The size correction reaches 2.2 eV, so the energy at a charge of +4 is less sure. The level (+4/+2) lies inside r²SCAN's own valence band, and would leave the gap if it moved with that edge to HSE06's. Only the nearest neighbours are listed, so longer bonds may be left out. HSE06 often makes so wide a gap too narrow, by a few tenths of an eV or, in the widest, by over 2 eV, so levels may lie further from one edge or both than is given, and one just inside the true gap may be missed. The edges' error also passes into the formation energies of charged states, and of those with a shallow or localised carrier."]}, "run_times": {"this_property": ["Our DFT code, r²SCAN single point (8 atoms, 75 k-points): 7 s on 4 vCPUs (AMD EPYC).", "Our DFT code, HSE06 single point with band energies (8 atoms, 75 k-points, bands at 1 k-point): 42 s on 16 vCPUs (AMD EPYC).", "Our DFT code, r²SCAN single point with band energies (8 atoms, 5×5×5 k-mesh, bands at 4 k-points): 7 s on 4 vCPUs (AMD EPYC).", "Our DFT code, r²SCAN DFPT Γ-point phonons, permittivity and Born charges with their ground state (8 atoms, 75 k-points, further k-points of its own for the field's response): 22 s on 16 vCPUs (AMD EPYC).", "pydefect, finite-size charge corrections, 44 runs: 2 to 4 s each on 4 vCPUs, summing to 2.0 min.", "Its runs, timed or not, include those on the perfect crystal, and any on an element, but not those behind its hull of competing phases."]}}